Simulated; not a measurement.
{"formula": "Li6MgBr8", "space_group": "Fm-3m", "property": "Seebeck coefficient against doping and temperature", "of": {"carriers": "holes"}, "method": {"name": "Boltzmann equation at a constant relaxation time, on r²SCAN's bands with spin–orbit coupling", "program": "The DFT code and BoltzTraP2 26.3.1", "known_error": "In our only tests with gaps over 1 eV in r²SCAN, on three oxides and TiCoSb, whose gaps reach 2.2 eV, it fell short of all 14 measured coefficients, typically by a third."}, "notes": ["BoltzTraP2 interpolated the bands from 36 k-points that symmetry leaves distinct, and misses further points near the edges by about 3 meV.", "Each mass is that of one parabolic band with as many holes and the same conductivity or Seebeck coefficient.", "While one sign of carrier conducts, the coefficient depends on how the relaxation time changes with energy, and not on its length. The second set of values has scattering in proportion to the density of states, which in doped crystals missed measurements by more, nearly always falling short, and sometimes had the wrong sign.", "Doping only moves the Fermi level in the static crystal's bands, which is crude at 10²¹ per cm³. Phonon drag and polarons are left out, and whether the crystal can be so doped or so heated isn't calculated.", "The remaining notes are on the crystal's structure and ground state.", "The gap of a halide in r²SCAN is typically 25 to 35% too narrow, by our tests."], "caution": "Some of these results are doubtful; see the notes after them.", "structure": {"cell": {"a": 10.98}, "sites": [["Li", "24d", 0, 0.25, 0.25], ["Mg", "4a", 0, 0, 0], ["Br", "8c", 0.25, 0.25, 0.25], ["Br", "24e", 0.2433, 0, 0]], "relaxed_in": "r²SCAN", "starting_structure": "a calculated one from the Materials Project"}, "values": {"net_doping_per_cm3": [1e+18, 1e+19, 1e+20, 1e+21], "seebeck_coefficient_microvolt_per_K": {"300 K": [659, 461, 268, 102], "600 K": [745, 547, 349, 161], "900 K": [793, 594, 396, 204]}, "seebeck_coefficient_with_scattering_by_density_of_states_microvolt_per_K": {"300 K": [600, 402, 212, 64], "600 K": [692, 493, 297, 117], "900 K": [741, 543, 346, 156]}, "conductivity_over_relaxation_time_1e18_per_ohm_m_s": {"300 K": [0.014, 0.14, 1.4, 13], "600 K": [0.012, 0.12, 1.2, 11], "900 K": [0.01, 0.1, 1.0, 9.7]}, "fermi_level_below_the_valence_band_top_eV": {"300 K": [-0.13, -0.07, -0.01, 0.09], "600 K": [-0.32, -0.21, -0.08, 0.06], "900 K": [-0.54, -0.36, -0.18, 0.02]}, "conductivity_mass_in_electron_masses": {"300 K": [2.0, 2.0, 2.0, 2.2], "600 K": [2.3, 2.3, 2.3, 2.5], "900 K": [2.7, 2.7, 2.7, 2.9]}, "seebeck_mass_in_electron_masses": {"300 K": [3.6, 3.6, 3.6, 3.7], "600 K": [3.5, 3.5, 3.5, 3.4], "900 K": [3.4, 3.4, 3.4, 3.3]}, "highest_power_factor_over_relaxation_time_1e10_W_per_m_K2_s": {"300 K": 14, "600 K": 29, "900 K": 40}, "doping_at_that_power_factor_per_cm3": {"300 K": 6e+20, "600 K": 9e+20, "900 K": 1e+21}, "seebeck_coefficient_at_that_power_factor_microvolt_per_K": {"300 K": 138, "600 K": 167, "900 K": 204}, "gap_of_these_bands_eV": 5.4}, "ground_state": {"method": "r²SCAN", "program": "dft", "energy_above_hull_meV_per_atom": 4, "magnetic_order": "none"}, "notes_on_the_results": {"notes": ["The bands have a gap of 5.40 eV, against a gap of 5.57 eV without spin–orbit coupling.", "Within 0.3 eV of their top, the valence bands have maxima at Γ (one valley, shared by 2 bands), at L (4 valleys, 0.20 eV lower), at a point near k = (0.22, 0.22, 0.22) (8 valleys, 0.28 eV lower) and at Γ (one valley, 0.29 eV lower). Here k is in the reciprocal axes of the conventional cell. Valleys with a barrier of under 15 meV between them count as one.", "The highest power factor is sought among the dopings of 10¹⁷ to 10²¹ per cm³ that give the coefficient the carriers' own sign, and leave the Fermi level within 0.5 eV of the gap. At 900 K it is still rising at one of those limits."]}, "run_times": {"this_property": ["r²SCAN+SOC single point with band energies, 3 runs (15 atoms, 3×3×3 k-mesh): from 7 s to 8 s (both of those: bands at 10 k-points) on 16 vCPUs, summing to 22 s.", "BoltzTraP2, band interpolation and Boltzmann transport (15 atoms, 19 bands, 36 irreducible k-points): 5 s on 4 vCPUs (Intel Xeon).", "BoltzTraP2, band interpolation and search for valleys (15 atoms, 19 bands, 36 irreducible k-points): 3 s on 4 vCPUs (Intel Xeon).", "Together these used 6.4 vCPU-minutes."]}}